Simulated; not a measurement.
{"fragment": "SiH4", "formula": "SiH4", "covered_by": "PF3*, 3 in the cell, or 2.9 a nm²", "face": "δ-Ni₂Si(100)", "about": "Part of a network of reactions for the thermal atomic layer deposition of Ni2Si on itself. The slab was cut from the crystal at rev-vdW-DF2's lattice (a = 5.016, b = 3.715, c = 7.040 Å), and is 6.9 Å thick, with its lowest 44% of atoms held and Ni outermost. In rev-vdW-DF2 it had the lowest surface energy, by only 1 to 3%, of 57 endings of 9 low-index faces that aren't polar, each in its smallest cell, at chemical potentials midway between those of the film's equilibria with its two neighbouring solids. In rev-vdW-DF2's tests of this slab with Cl, CO and an adatom, a finer k-mesh than the energies' moved an energy of adsorption by up to 0.007 eV (0.5%), a wider cell (where the site was the same) by 0.009 eV (0.7%), and more held layers by 0.07 eV (5.0%), where the percentages are of those energies' mean size. The film is taken to be this form of the crystal, though it may grow in another, or be amorphous.", "method": "Plane-wave PAW DFT in our DFT code. rev-vdW-DF2 made the structures and vibrations, from starts that learned potentials proposed, and r²SCAN+rVV10, optB88-vdW and RPBE are single points on those structures. optB88-vdW is close kin to rev-vdW-DF2, so their agreement shows little. RPBE has no dispersion, so it binds large fragments too weakly, to the slab and to each other. A star marks what is adsorbed. Energies are electronic, with no zero-point energy unless they say so. PET-MAD ran with D3 dispersion. The slab is Ni48Si24, with its lowest 32 atoms held, in a cell of 1.05 nm² by 27.5 Å, with a dipole correction. Its k-mesh is 2×2 shifted for structures and 3×3 for energies, which are extrapolated from a Gaussian smearing of 0.2 eV. Each energy had a search for lower electronic states. rev-vdW-DF2's also tested for a magnet, and the other methods have spin only where it found one. In a bond or a structure the slab's atoms are marked (s) and the layer's (l), and z is from the slab's highest atom under the layer alone. Atoms count as bonded within 1.22 times the sum of their covalent radii plus 0.1 Å, and hollows of different stacking aren't told apart. Wavenumbers are with the slab held still, so by the reduced mass the stretch of a bond to one of its atoms is too low, by up to about half where that atom is much the lighter. The layer is held still too, so the stretch of a heavy atom's bond to one of its light atoms can be several times too low. The layer's copies are spectators, and whatever the equation names is added to them. Every structure has that same count, which stay whole on the slab but are arranged anew, and its energy is taken against the layer alone, as its own search arranged it, which needn't be the lowest way. What is added can squeeze the spectators into the rest of a small cell, which can cost more than on a wide face at this coverage. Only a metal atom that is added, bare or in a complex, may bond to spectators, and not if one of its ligands is their like. Any other bond to one counts as another species, and so as another step. Whether such a layer would form, or last at a process's temperature, isn't tested here.", "the_layer_alone_in_rev-vdW-DF2": {"copies_by_their_bonds": {"P to 1 Ni": 3}}, "known_errors": ["Against 9 binding energies of H, O and small molecules on Ru, Rh and Ir, derived from measurements, the mean absolute error was 0.33 eV (29% of the mean size) in rev-vdW-DF2, 0.49 (43%) in r²SCAN+rVV10, 0.33 (29%) in optB88-vdW and 0.29 (25%) in RPBE. In rev-vdW-DF2, all of them were too strong. RPBE's error is mostly that of NH₃ and two alkanes, which it binds too weakly or not at all. In rev-vdW-DF2, 7 differences between them of over 0.2 eV (0.61 on average) were 25% off, and 100% had the right sign. So rev-vdW-DF2 missed our pass mark (0.2 eV and 25%, with differences under 50% off and 85% right in sign). Trends between faces are barely tested. No measured case had a halogen, a precursor or a large ligand, or was on Mo or a compound.", "That check is of clean faces. Among spectators only two values were checked, water's binding among O on Ru and CO's barrier to burning among O on Rh (with 0.44 of a layer, against the measured 0.5), and the mean absolute error was 0.18 eV (20% of the mean size) in rev-vdW-DF2, 0.33 (37%) in r²SCAN+rVV10, 0.18 (21%) in optB88-vdW and 0.27 (30%) in RPBE. These are too few for a pass.", "A lower arrangement may exist. A fragment that is no step's reactant has seldom had such a start.", "Of 161 random states and tops on covered faces, a search twice as long from another seed found one lower by over 0.1 eV for 29 (18%), by 1.12 eV at most, and only a higher one for 25. It found one for 1 of the 2 that had none.", "In 14 random cases with no spin in the narrower cells, VASP's r²SCAN+rVV10 gave the saddles' heights over their two ends within 0.008 eV of this program's on average (1.0% of their mean size), and 0.04 eV at worst."], "search": "The learned potential PET-MAD relaxed 56 starts, and then 32 changes to the lowest. The starts brought the free molecule down onto the layer or into a hole in it, or took its poses from the clean face, so a lower form may lie behind a barrier. Some were set aside, as it broke up (3 starts); a spectator broke up (2 starts). Another learned potential relaxed the lowest again. DFT relaxed 5 of the proposed structures.", "reaction": "SiH4(g) → SiH4*", "its_energy_eV": {"covered": {"rev-vdW-DF2": -1.64, "r²SCAN+rVV10": -1.93, "optB88-vdW": -1.55, "RPBE": -0.87, "range": "1.06 eV, 71% of their mean size (0.38 eV without RPBE)", "signs": "agree"}, "clean": {"rev-vdW-DF2": -1.7, "r²SCAN+rVV10": -2.01, "optB88-vdW": -1.55, "RPBE": -1.1}}, "rise_from_the_clean_face_eV": {"rev-vdW-DF2": 0.05, "r²SCAN+rVV10": 0.08, "optB88-vdW": -0.01, "RPBE": 0.23, "range": "0.24 eV, of values near zero (0.09 eV without RPBE)", "signs": "too near zero to tell"}, "entrance": "PET-MAD pressed the molecule through the layer onto the slab and lifted it off in several ways, and DFT relaxed only the highest point of the lowest one or two, with the height of its centre held and springs that keep its bonds from stretching far, which can raise it. A point whose layer then moved by over 0.8 Å is passed over, so the easiest way in may be lower. It lay 5.2 Å from the slab, and at -0.09 eV against the free molecule in rev-vdW-DF2. So no clear barrier over the gas was seen, but the potential may hide one further in. The layer moved by up to 0.5 Å in that relaxation, so a point further in may lie higher.", "in_rev-vdW-DF2": {"bonded": "Si to 2 Ni; H to 1 Ni (×2)", "bonded_on_the_clean_face": "Si to 2 Ni; H to 1 Ni (×2)", "bonds_to_the_slab_Å": {"Si1–Ni(s)": [2.29, 2.31], "H3–Ni(s)": [1.55], "H5–Ni(s)": [1.57]}, "own_bonds_Å": {"Si1–H2": 1.49, "Si1–H3": 1.79, "Si1–H4": 1.49, "Si1–H5": 1.72}, "bader_charge_e": 0.08, "bader_charges_e": {"Si1": 2.12, "H2": -0.63, "H3": -0.35, "H4": -0.63, "H5": -0.42}, "work_function_eV": {"the_layer_alone": 5.45, "with_it": 5.39}, "wavenumbers_cm-1": "123 177 287 342 421 564 606 750 836 919 1067 1644 1666 2178 2185", "to_the_nearest_spectators_Å": ["H3–F(l) 3.48", "Si1–P(l) 4.08", "Si1–P(l) 4.09"], "structure_Å": "Si1 0.00 0.00 1.72; H2 1.00 -0.71 2.56; H3 1.15 1.21 1.06; H4 -0.76 0.95 2.57; H5 -1.18 -1.25 1.56; Ni(s) 0.70 0.74 -0.35; Ni(s) -1.05 -1.11 0.01; F(l) 3.11 3.28 3.04; P(l) -3.97 0.94 1.99; P(l) 1.15 -3.91 1.99"}, "run_times": ["a search for a fragment's layers with the learned potential PET-MAD (120 atoms): 4,139 s on 16 vCPUs (AMD EPYC).", "anneals by molecular dynamics, and relaxations with a learned potential, and not DFT (84 atoms): 119 s on one shared H100.", "relaxations with a learned potential, and not DFT, 2 runs (84 to 89 atoms): 1 s each on one shared H100.", "rev-vdW-DF2 relaxation of a slab in our DFT code, 10 runs (84 to 89 atoms): 62 to 419 s each on 16 vCPUs (AMD EPYC, Intel Xeon).", "rev-vdW-DF2 single point on a slab in our DFT code, with a search for lower electronic states, 5 runs (84 to 89 atoms): 36 to 402 s each on 16 vCPUs (AMD EPYC).", "a search for a fragment's poses with the learned potential PET-MAD (77 atoms): 276 s on 16 vCPUs (AMD EPYC).", "a search for a fragment's poses among spectators with the learned potential PET-MAD (89 atoms): 761 s on 16 vCPUs (AMD EPYC).", "r²SCAN+rVV10 single point on a slab in our DFT code, with a search for lower electronic states, 3 runs (84 to 89 atoms): 217 to 243 s each on 16 vCPUs (AMD EPYC, Intel Xeon).", "optB88-vdW single point on a slab in our DFT code, with a search for lower electronic states, 3 runs (84 to 89 atoms): 44 to 158 s each on 16 vCPUs (AMD EPYC, Intel Xeon).", "RPBE single point on a slab in our DFT code, with a search for lower electronic states, 3 runs (84 to 89 atoms): 54 to 104 s each on 16 vCPUs (AMD EPYC, Intel Xeon).", "rev-vdW-DF2 force constants of an adsorbate by finite differences in our DFT code (89 atoms): 605 s on 16 vCPUs (Intel Xeon).", "rev-vdW-DF2 relaxation with a molecule's height held in our DFT code, with the learned potential PET-MAD choosing the steps, 2 runs (89 atoms): 108 to 185 s each on 16 vCPUs (AMD EPYC)."]}